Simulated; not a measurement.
{"formula": "Mn2IrS4", "space_group": "P4_122", "property": "electric field gradients and quadrupole couplings", "method": {"name": "r²SCAN", "program": "dft", "known_error": "These runs use the DFT code's usual PAW data, as the ground state did."}, "notes": ["The gradients are for atoms at rest. Vzz is the tensor's principal value of largest size. A coupling is the size of eQVzz/h, for the isotope's tabulated quadrupole moment Q (Stone, IAEA, INDC(NDS)-0833, 2021). A site's number counts its element's sites in the structure's order.", "Spin–orbit coupling is left out, which can move the gradients at and beside Ir. In our tests it moved some heavy elements' by next to nothing, and Bi's in Bi₂Se₃ by over half.", "The remaining notes are on the crystal's structure and ground state.", "r²SCAN can choose the wrong magnetic order, or give one to a crystal that really has none."], "caution": "Some of these results are doubtful; see the notes after them.", "structure": {"cell": {"a": 7.18, "c": 9.991}, "sites": [["Mn", "4a", 0, 0.2452, 0], ["Mn", "4c", 0.2583, 0.2583, 0.375], ["Ir", "4b", 0.5, 0.2465, 0], ["S", "8d", 0.0168, 0.2587, 0.7582], ["S", "8d", 0.2589, 0.4725, 0.9867]], "relaxed_in": "r²SCAN", "starting_structure": "a calculated one from the Alexandria database"}, "values": {"sites": {"Mn1": {"Vzz_1e21_V_per_m2": -3.22, "asymmetry": 0.2, "isotope": "55Mn", "quadrupole_coupling_size_MHz": 25.7, "highest_NQR_line_MHz": 7.65}, "Mn2": {"Vzz_1e21_V_per_m2": 1.14, "asymmetry": 0.85, "isotope": "55Mn", "quadrupole_coupling_size_MHz": 9.12, "highest_NQR_line_MHz": 2.47}, "Ir": {"Vzz_1e21_V_per_m2": -6.11, "asymmetry": 0.39, "Vzz_axis": "at 34° to its shortest bond (to S)", "isotope": "191Ir", "quadrupole_coupling_size_MHz": 121, "highest_NQR_line_MHz": 61.8}, "S1": {"Vzz_1e21_V_per_m2": -7.08, "asymmetry": 0.47, "isotope": "33S", "quadrupole_coupling_size_MHz": 11.9, "highest_NQR_line_MHz": 6.16}, "S2": {"Vzz_1e21_V_per_m2": -8.15, "asymmetry": 0.42, "isotope": "33S", "quadrupole_coupling_size_MHz": 13.7, "highest_NQR_line_MHz": 7.04}}}, "ground_state": {"method": "r²SCAN", "program": "dft", "energy_above_hull_meV_per_atom": 55, "magnetic_order": "antiferromagnetic", "kind_of_order_is_decided_in_this_method": false}, "notes_on_the_results": {"notes": ["By Löwdin's projections in the DFT code, Ir's d orbitals hold 7.82 electrons, and dxy + dx²−y² − (dxz + dyz)/2 − dz² is +0.01, with z along the axis of Vzz. These counts move charge from anions to cations, so they compare only between sites with like neighbours, and to about 0.03 electron. A positive imbalance makes Vzz more positive, but uneven p orbitals, which aren't counted, often outweigh it.", "The gradient at Ir is less sure than the known error says.", "The gradients are those of the magnetic state, whose order, uneven filling of the orbitals or slight distortion can give a site a gradient or an asymmetry that the structure's symmetry forbids. Where it makes a site's atoms differ, the largest is given. Vzz runs from −7.08 to +4.01 at S1 and from −8.15 to −3.22 at S2. An NQR line leaves out the hyperfine field of that order, which would split it.", "Where the asymmetry is near 1, Vzz's sign and axis say little.", "The remaining notes are on the crystal's structure and ground state.", "The magnetic order is undecided, since the lowest states are too close to rank with confidence.", "In its magnetic order, a distortion shifts atoms by up to 0.09 Å, which is averaged out in the structure that is given.", "The ground state's band edges weren't searched for again with spin–orbit coupling, so its gap with that may be too wide.", "Calculated moments can open a gap as narrow as this crystal's in one that is really a metal, as r²SCAN's do in TaSe₂, though a real gap may also be wider."]}, "run_times": {"this_property": ["r²SCAN single point with electric field gradients (56 atoms, 96 k-points, spin-polarised): 4.3 min on 16 vCPUs (Intel Xeon).", "r²SCAN single point (56 atoms, 96 k-points, spin-polarised): 7.7 min on 16 vCPUs (AMD EPYC).", "Together these used 3.2 vCPU-hours."]}}